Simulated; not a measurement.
{"formula": "CaGa2As2", "space_group": "P6_3/mmc", "property": "point defect", "of": {"defect": "Ge on As's site"}, "method": {"name": "r²SCAN supercell at one k-point, searched from several starting structures in PBEsol, corrected for its size, and set against HSE06's band edges", "program": "VASP 6.6.1, with our DFT code for the band edges and the permittivity, and pydefect 0.10.1 for the correction", "known_error": "Twenty-four acceptors' levels were 0.26 eV from measured ones on average, and mostly too deep; formation energies were 0.5 eV off for Schottky and Frenkel pairs, nearly all in halides, and a like calculation of neutral oxygen vacancies was 0.8 eV off."}, "notes": ["Charges from +1 to −1 were calculated, in a supercell of 70 atoms whose images lie 10.5 Å apart. There, at one mean-value k-point, away from Γ, VASP relaxed eight defect structures with PBEsol, and then, with r²SCAN, the best at each charge that the defect held. A relaxation stops, often at its first step in the second functional, once it is predicted to gain under 4 meV more in the first or 8 meV in the second, and that gain is counted. One that runs out of steps may have up to 50 meV left. The size correction (after Kumagai and Oba) uses a static permittivity of 16 to 20 by axis, from our DFT code's perturbation theory with r²SCAN. That functional gives this crystal a direct gap of only 0.44 eV, so the permittivity is a rough one, from a coarse k-mesh that avoids the points of high symmetry.", "Only the nearest neighbours are listed, so longer bonds may be left out."], "caution": "Some of these results are doubtful; see the notes after them.", "values": {"host_band_gap_eV": 0.48, "stable_charges": [0, -1], "transition_levels": [{"charges": "0/-1", "above_valence_band_eV": 0.01, "below_conduction_band_eV": 0.47, "kind": "shallow acceptor"}], "formation_energy_with_fermi_level_at_valence_band_top_eV": {"0": -0.07, "-1": -0.06}, "formation_energy_with_fermi_level_in_mid_gap_eV": -0.3, "growth_for_these_energies": {"favours_the_defect": "most", "chemical_potentials_from_elements_at_0_K_eV": {"Ge": -0.05, "As": -0.95}, "in_equilibrium_with": ["solid CaGaAs (structure by analogy)", "solid CaGa₄ from the Materials Project", "solid CaGa₂Ge₃ (structure by analogy)"]}}, "structure": {"cell": {"a": 3.975, "c": 16.729}, "sites": [["Ca", "2a", 0, 0, 0], ["Ga", "4f", "1/3", "2/3", 0.1769], ["As", "4f", "1/3", "2/3", 0.6153]], "relaxed_in": "r²SCAN", "starting_structure": "a guess, made by putting other elements into another crystal's structure, and relaxing or resizing it with learned potentials"}, "ground_state": {"method": "r²SCAN", "program": "our DFT code", "energy_above_hull_meV_per_atom": 0, "magnetic_order": "none"}, "notes_on_the_results": {"notes": ["Aligned by the mean electrostatic potential, HSE06's valence-band top lies 0.09 eV below r²SCAN's, and its conduction-band bottom 0.14 eV above r²SCAN's, whose gap is 0.25 eV with the supercell's settings. Unless it is said below, a deep level stays put while those edges move, so its depth changes by that edge's shift.", "The level (0/−1) is shallow: no deeper state of its hole was found by a search that began in PBEsol, and a hydrogen-like model with a calculated band mass of 0.15 free-electron masses binds it by under 0.01 eV.", "At a charge of −1, it has 3 Ga at 2.46 Å and 3 Ca at 2.93 Å, where As had 3 Ga at 2.52 Å and 3 Ca at 3.00 Å.", "With the Fermi level at the valence-band top, the formation energy is 1.36 eV at a charge of +1. By these runs that charge is never stable, and in a larger cell the defect may not keep it.", "When neutral it costs about nothing, so it mixes freely with the host.", "The remaining notes are on the crystal's structure and ground state.", "In r²SCAN, a gap as narrow as this crystal's is often half the real one, or less."]}, "run_times": {"this_property": ["Our DFT code, r²SCAN single point (10 atoms, 72 k-points): 11 s on 4 vCPUs (Intel Xeon).", "Our DFT code, HSE06 single point with band energies, 2 runs (10 atoms, 98 k-points): 47 s (bands at 1 k-point) and 58 s (bands at 3 k-points) on 16 vCPUs (AMD EPYC).", "Our DFT code, r²SCAN single point with band energies (10 atoms, 128 k-points, bands at 4 k-points): 11 s on 4 vCPUs (Intel Xeon).", "Our DFT code, r²SCAN DFPT permittivity and Born charges with their ground state (10 atoms, 72 k-points): 87 s on 16 vCPUs (AMD EPYC).", "Our DFT code, r²SCAN DFPT Γ-point phonons with their ground state (10 atoms, 72 k-points): 12 min on 16 vCPUs (Intel Xeon).", "pydefect, finite-size charge corrections, 8 runs: 2 to 3 s each on 4 vCPUs, summing to 18 s.", "Its runs, timed or not, include those on the perfect crystal, and any on an element, but not those behind its hull of competing phases."]}}